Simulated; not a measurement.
{"formula": "Y3Ir3Si2", "space_group": "Pnma", "property": "Bader charges", "method": {"name": "r²SCAN, with Bader's analysis of the density", "program": "our DFT code", "known_error": "In our tests on over 100 crystals, our DFT code's and VASP's mean charges of an element differed by 0.01 e in the median, and by about 0.3 e at most, in perchlorates, where our DFT code's match a calculation with all the electrons."}, "notes": ["Sites are numbered by element in the order of the structure's list, and are given only where an element's atoms differ by 0.05 e or more.", "A Bader charge is not an oxidation state: in a salt it's usually smaller, and in an alloy it also counts how the atoms share the space.", "Our own script averages the atoms' charges, and gives any maximum of the density on a bond between two like atoms of a non-metal or metalloid to those atoms.", "Electrons between the atoms, as in an electride, count as an atom's unless the density has a maximum there.", "The values leave out spin–orbit coupling."], "structure": {"cell": {"a": 7.557, "b": 14.709, "c": 5.537}, "sites": [["Y", "4c", 0.1717, 0.25, 0.0971], ["Y", "8d", 0.0269, 0.1078, 0.6325], ["Ir", "4c", 0.3219, 0.25, 0.5819], ["Ir", "8d", 0.1669, 0.0401, 0.1024], ["Si", "8d", 0.1251, 0.602, 0.8777]], "relaxed_in": "r²SCAN", "starting_structure": "a calculated one from the Alexandria database"}, "values": {"mean_charges_e": {"Y": 1.71, "Ir": -2.08, "Si": 0.55}, "charges_of_unlike_sites_e": {"Y1": 1.68, "Y2": 1.73, "Ir1": -2.32, "Ir2": -1.96}, "mean_basin_volumes_Å3": {"Y": 15.0, "Ir": 27.4, "Si": 13.3}}, "ground_state": {"method": "r²SCAN", "program": "our DFT code", "energy_above_hull_meV_per_atom": 0, "magnetic_order": "none"}, "run_times": {"this_property": ["Our DFT code, r²SCAN single point with Bader charges (32 atoms, 168 k-points): 80 s on 16 vCPUs (Intel Xeon)."]}}